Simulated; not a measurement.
{"formula": "Ti2FeNiSb2", "space_group": "R3m", "property": "orbital make-up of the electronic states", "method": {"name": "r²SCAN, with Löwdin's projections of the states", "program": "our DFT code", "known_error": "In our tests on 61 crystals, our DFT code and VASP agreed within 0.05 eV on a centre and 1 point on a share nine times in ten, but another choice of orbitals often changes a share by 10 to 60% of itself, and typically moves a centre by 0.1 eV, or by 0.3 for an early metal's d and 0.7 for a metal's p."}, "notes": ["Our DFT code projects the states on free atoms' orbitals, made orthogonal by Löwdin's method, and our own script averages over energy, so counts and shares are approximate.", "A shell's centre is the mean energy of the middle 80% of its filled states, over all its element's atoms, and its marks are the means around their 10% and 90% points. Its count includes its share of the bonds, so a formally empty shell has one too.", "Energies are from the valence-band top, and states are counted down to −12 eV, or −17 for Ti 3d, Sb 5s and Sb 5p. A shell may have gaps between its marks, so its centre is a mean and needn't be a level. Weight in a distant band can pull a mark far out, and the centre too.", "The shares of the highest filled and the lowest empty state are means over any states that are degenerate with them. Those within 0.3 eV can differ, since a flatter band nearby can outweigh that state.", "The rest of the states lies in shells that aren't named, such as most elements' outer s, or in no orbital, as between the atoms. Most metals' empty p shells aren't projected on, so their neighbours' counts and shares take in part of that weight.", "These states are calculated without spin–orbit coupling, which would split Sb 5p."], "caution": "The crystal's structure or ground state is in some doubt; see the notes after the results.", "values": {"filled_shells": {"Ti 3d": {"electrons_per_atom": 2.9, "centre_eV": -1.59, "lower_mark_eV": -4.6, "upper_mark_eV": -0.3}, "Fe 3d": {"electrons_per_atom": 7.2, "centre_eV": -1.1, "lower_mark_eV": -3.0, "upper_mark_eV": -0.4}, "Ni 3d": {"electrons_per_atom": 8.9, "centre_eV": -2.31, "lower_mark_eV": -3.6, "upper_mark_eV": -1.4}, "Sb 5s": {"electrons_per_atom": 1.5, "centre_eV": -10.1, "lower_mark_eV": -10.9, "upper_mark_eV": -7.4}, "Sb 5p": {"electrons_per_atom": 3.8, "centre_eV": -3.59, "lower_mark_eV": -5.4, "upper_mark_eV": -1.1}}, "shares_within_0.3_eV_of_the_valence_band_top_percent": {"Fe 3d": 42, "Ti 3d": 40, "Sb 5p": 9, "Ni 3d": 1, "the rest": 7}, "shares_within_0.3_eV_of_the_conduction_band_bottom_percent": {"Ti 3d": 63, "Fe 3d": 15, "Ni 3d": 11, "Sb 5p": 6, "Sb 5s": 1, "the rest": 5}, "shares_of_the_highest_filled_state_percent": {"Fe 3d": 68, "Ti 3d": 13, "Sb 5p": 9, "Ni 3d": 2, "the rest": 8}, "shares_of_the_lowest_empty_state_percent": {"Ti 3d": 48, "Fe 3d": 24, "Ni 3d": 14, "Sb 5p": 7, "Sb 5s": 2, "the rest": 6}}, "structure": {"cell": {"a": 4.176, "c": 20.228}, "sites": [["Ti", "3a", 0, 0, 0], ["Ti", "3a", 0, 0, 0.4927], ["Fe", "3a", 0, 0, 0.1182], ["Ni", "3a", 0, 0, 0.6221], ["Sb", "3a", 0, 0, 0.2447], ["Sb", "3a", 0, 0, 0.7483]], "relaxed_in": "r²SCAN", "starting_structure": "a calculated one from the Materials Project"}, "ground_state": {"method": "r²SCAN", "program": "our DFT code", "energy_above_hull_meV_per_atom": 0, "magnetic_order": "none"}, "notes_on_the_results": {"notes": ["The remaining notes are on the crystal's structure and ground state.", "Without spin–orbit coupling, a narrow gap in r²SCAN of a compound of Sb, Te, Hg or Tl can be too wide as well as too narrow."]}, "run_times": {"this_property": ["Our DFT code, r²SCAN single point with density of states (6 atoms, 7×7×7 k-mesh, 16×16×16 k-mesh for the density of states): 23 s on 16 vCPUs (AMD EPYC)."]}}